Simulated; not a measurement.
{"step": "OCFO* → CFO* + O*", "face": "Ir(100)", "about": "Part of a network of reactions for the thermal atomic layer deposition of Ir on itself. The slab was cut from the crystal at rev-vdW-DF2's lattice (a = 3.859 Å), and is 7.7 Å thick, with its lowest 60% of atoms held. In rev-vdW-DF2 its surface energy is 22% above that of the lowest face that was tried, (111). In rev-vdW-DF2's tests of this slab with Cl, CO and an adatom, a finer k-mesh than the energies' moved an energy of adsorption by up to 0.009 eV (0.5%), a wider cell (where the site was the same) by 0.02 eV (0.9%), and more held layers by 0.06 eV (3.3%), where the percentages are of those energies' mean size. This face is as it was cut. A real clean Ir(100) takes on a denser, nearly hexagonal top layer, which many adsorbates undo, and which wasn't calculated.", "method": "Plane-wave PAW DFT in our DFT code. rev-vdW-DF2 made the structures and vibrations, from starts that learned potentials proposed, and r²SCAN+rVV10, optB88-vdW and RPBE are single points on those structures. optB88-vdW is close kin to rev-vdW-DF2, so their agreement shows little, and RPBE has no dispersion, so it binds large fragments too weakly. A star marks what is adsorbed. Each fragment is alone in its cell on a clean face, where a film that grows is crowded and rough. Energies are electronic, with no zero-point energy unless they say so. The slab is Ir80, with its lowest 48 atoms held, in a cell of 1.19 nm² by 25 Å, with a dipole correction. Its k-mesh is 2×2 shifted for structures and 3×3 shifted for energies, which are extrapolated from a Gaussian smearing of 0.2 eV. Each energy had a search for lower electronic states. rev-vdW-DF2's also tested for a magnet, and the other methods have spin only where it found one. Wavenumbers are with the slab held still, so by the reduced mass the stretch of a bond to one of its atoms is too low, by up to about half where that atom is much the lighter. Reactants and products are each at their lowest found, and apart, from runs that aren't among those timed here. Atoms count as bonded within 1.22 times the sum of their covalent radii plus 0.1 Å, and hollows of different stacking aren't told apart.", "search": "The learned potential PET-MAD began 18 scans and 40 guesses with the bonds half made, and refined the lowest, which it also tried at 24 other places. Another learned potential climbed from 32 copies of the lowest tops. DFT tried 1 of the lowest paths, and a lower one may exist. Moves between sites and conformers are taken to be faster than the step. One calculator jumped between all these structures, which is the likely cause of any warning on its trajectory's energy.", "known_errors": ["Against 15 barriers of small molecules on Ru, Rh, Ir and NiAl, derived from measurements (three are those of functionals that match molecular beams, one of them RPBE), the mean absolute error was 0.41 eV (46% of the mean size) in rev-vdW-DF2, 0.50 (55%) in r²SCAN+rVV10, 0.35 (39%) in optB88-vdW and 0.16 (18%) in RPBE. On average rev-vdW-DF2 put the 7 from the gas 0.56 eV (77%) too low, the 5 splittings on the surface 0.29 eV (31%) too low and the 3 recombinations 0.28 eV (22%) too high. In rev-vdW-DF2, 29 differences between them of over 0.2 eV (0.87 on average) were 58% off, and 86% had the right sign. So rev-vdW-DF2 missed our pass mark (0.2 eV and 25%, with differences under 50% off and 85% right in sign). RPBE met it. Trends between faces are barely tested. No measured case had a halogen, a precursor or a large ligand, or was on Mo or a silicide.", "A random 162 steps were searched again on PET-MAD alone, about three times as hard and from another seed. In rev-vdW-DF2 its top was over 0.1 eV lower (about 14% of a typical barrier) in 24, and that much higher in 11. Only 10 of the lower ones were converged saddles that lead to the products, and those were at most 0.5 eV lower.", "As a test of the program alone, VASP made r²SCAN+rVV10 single points on the same structures for 1099 steps of smaller fragments without spin. Its barriers differed from our DFT code's by a mean 0.004 eV (0.6% of their mean size), and by at most 0.03."], "outcome": "The top is a saddle that was converged on DFT's forces, with a negative curvature along its mode. DFT relaxations from its two sides gave the structures before and after it. Those could stop at 0.05 eV/Å, so either may be a shelf and no true minimum.", "top_above_the_reactants_eV": {"rev-vdW-DF2": 0.67, "r²SCAN+rVV10": 0.71, "optB88-vdW": 0.71, "RPBE": 0.96, "range": "0.29 eV, 38% of their mean size (0.04 eV without RPBE)"}, "reaction_energy_eV": {"rev-vdW-DF2": 0.04, "r²SCAN+rVV10": 0.03, "optB88-vdW": 0.04, "RPBE": 0.18, "range": "0.15 eV, of values near zero (0.01 eV without RPBE)", "signs": "too near zero to tell"}, "rates": {"about": "By transition-state theory, at kT/h over the highest in free energy of the top and the two sides, with no tunnelling, diffusion or count of equivalent paths. Where two fragments meet, a constant is per site, and is to be multiplied by both coverages. The adsorbate's atoms vibrate harmonically on a rigid slab, with imaginary modes and those under 50 cm⁻¹ raised to that, which understates the entropy of what is loosely bound.", "°C": [200, 300, 400], "forward": {"rev-vdW-DF2_zero_point_change_to_the_top_eV": -0.08, "rev-vdW-DF2_prefactor_over_the_top_at_300_°C_per_s": "8.1e+11", "log10_rate_constant_per_s": {"rev-vdW-DF2": [5.5, 6.7, 7.5], "r²SCAN+rVV10": [5.2, 6.4, 7.2], "optB88-vdW": [5.1, 6.3, 7.2], "RPBE": [2.5, 4.1, 5.3], "range": [3.0, 2.6, 2.2], "range_without_RPBE": [0.4, 0.4, 0.3]}}, "backward": {"rev-vdW-DF2_zero_point_change_to_the_top_eV": -0.01, "rev-vdW-DF2_prefactor_over_the_top_at_300_°C_per_s": "1.0e+12", "log10_rate_constant_per_s": {"rev-vdW-DF2": [5.4, 6.5, 7.4], "r²SCAN+rVV10": [5.0, 6.2, 7.1], "optB88-vdW": [5.0, 6.2, 7.1], "RPBE": [3.8, 5.3, 6.3], "range": [1.6, 1.2, 1.1], "range_without_RPBE": [0.4, 0.3, 0.3]}}}, "in_rev-vdW-DF2": {"apart": {"OCFO*": "O to 1 Ir (×2)", "O*": "O to 2 Ir", "CFO*": "O to 1 Ir; C to 1 Ir"}, "along_the_path": {"before": {"eV_against_the_top_on_the_structures_mesh": -0.11, "parting_O1–C2_Å": 1.46, "bonded": "O to 2 Ir; C to 1 Ir; O to 1 Ir"}, "top": {"eV_against_the_top_on_the_structures_mesh": 0.0, "parting_O1–C2_Å": 1.77, "bonded": "O to 2 Ir; C to 1 Ir; O to 1 Ir"}, "after": {"eV_against_the_top_on_the_structures_mesh": -0.67, "parting_O1–C2_Å": 2.94, "bonded": "O to 2 Ir; C to 1 Ir; O to 1 Ir"}}, "at_the_top": {"bonds_to_the_slab_Å": {"O1–Ir(s)": [2.01, 2.04], "C2–Ir(s)": [2.08], "O3–Ir(s)": [2.06]}, "own_bonds_Å": {"O1–C2": 1.77, "C2–O3": 1.29, "C2–F4": 1.34}, "bader_charge_e": -1.02, "bader_charges_e": {"O1": -0.76, "C2": 1.37, "O3": -1.02, "F4": -0.62}, "work_function_eV": {"clean": 5.81, "with_it": 6.08}, "d_band_centre_of_the_bonded_atoms_when_clean_eV": -2.02, "largest_move_of_a_slab_atom_Å": 0.13, "wavenumbers_cm-1": "373i 151 173 224 283 365 397 479 591 704 1045 1251", "structure_Å": "O1 0.00 0.00 1.46; C2 0.32 -1.71 1.81; O3 -0.85 -2.21 2.00; F4 1.06 -1.58 2.93; Ir(s) -1.46 0.36 0.09; Ir(s) 1.39 0.38 0.06; Ir(s) 1.30 -2.35 0.08; Ir(s) -1.51 -2.44 0.07"}}, "run_times": ["a search for a fragment's poses with the learned potential PET-MAD (84 atoms): 636 s on 16 vCPUs (Intel Xeon).", "a search for a step's saddles with the learned potential PET-MAD (84 atoms): 532 s on 16 vCPUs (AMD EPYC).", "rev-vdW-DF2 search for a saddle and its ends in our DFT code, with the learned potential PET-MAD choosing the steps (84 atoms): 397 s on 16 vCPUs (AMD EPYC).", "rev-vdW-DF2 relaxation of a slab in our DFT code (80 atoms): 58 s on 16 vCPUs (Intel Xeon).", "rev-vdW-DF2 single point on a slab in our DFT code, with a search for lower electronic states, 3 runs (80 to 84 atoms): 29 to 641 s each on 16 vCPUs (AMD EPYC).", "r²SCAN+rVV10 single point on a slab in our DFT code, with a search for lower electronic states, 2 runs (80 to 84 atoms): 193 to 398 s each on 16 vCPUs (AMD EPYC, Intel Xeon).", "optB88-vdW single point on a slab in our DFT code, with a search for lower electronic states, 2 runs (80 to 84 atoms): 49 to 234 s each on 16 vCPUs (AMD EPYC, Intel Xeon).", "RPBE single point on a slab in our DFT code, with a search for lower electronic states, 2 runs (80 to 84 atoms): 56 to 81 s each on 16 vCPUs (AMD EPYC, Intel Xeon).", "searches for saddles and their ends with a learned potential, and not DFT (84 atoms): 16 s on one shared H100.", "rev-vdW-DF2 force constants of an adsorbate by finite differences in our DFT code (84 atoms): 1,504 s on 16 vCPUs (Intel Xeon)."]}